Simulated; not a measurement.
{"formula": "MoZn7", "space_group": "Fm-3m", "property": "Raman spectrum", "method": {"name": "harmonic modes at Γ, from force constants by perturbation theory in r²SCAN", "program": "The DFT code, with our own scripts for the modes and their symmetries", "known_error": "In our tests on 8 metals, half of 23 measured Raman lines were met within 2.1%, but three were 13 to 15% off."}, "notes": ["The k-points can move a metal's low modes far: in our tests a denser mesh raised one by half in one metal, and made a large imaginary one real in another."], "structure": {"cell": {"a": 7.703}, "sites": [["Mo", "4a", 0, 0, 0], ["Zn", "4b", 0.5, 0.5, 0.5], ["Zn", "24d", 0, 0.25, 0.25]], "relaxed_in": "r²SCAN", "starting_structure": "a calculated one from the Materials Project"}, "values": {"lines_allowed_by_symmetry": 0, "strongest_line_cm-1": null, "strongest_line_percent_of_area": null, "strongest_line_efficiency_1e-9_per_cm_per_sr": 0, "total_efficiency_1e-9_per_cm_per_sr": 0, "lines": [], "optical_modes_by_where_symmetry_allows_them": {"infrared": "4T1u", "neither Raman nor infrared": "A2u + Eu + 2T2u"}}, "ground_state": {"method": "r²SCAN", "program": "dft", "energy_above_hull_meV_per_atom": 23, "magnetic_order": "none"}, "notes_on_the_results": {"notes": ["There is no first-order Raman line. Weaker scattering by pairs of phonons isn't calculated.", "A separate calculation of its harmonic spectrum, by frozen waves, found no imaginary mode at its own wavevectors."]}, "run_times": {"this_property": ["r²SCAN DFPT Γ-point phonons with their ground state (8 atoms, 9×9×9 k-mesh): 5.1 min on 16 vCPUs (AMD EPYC)."]}}